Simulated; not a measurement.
{"formula": "K2HgSnTe2Se2", "space_group": "Fmm2", "property": "spin–orbit splittings at the band edges", "method": {"name": "r²SCAN with spin–orbit coupling", "program": "dft", "known_error": "In our tests on 11 semiconductors with no atom heavier than tellurium, r²SCAN's split-off energies were typically 5% under the measured ones (in Carrier and Wei, arXiv:cond-mat/0403409), while its gaps are usually too narrow, and its spin splittings have had only one test against measurement (Sakano et al., arXiv:1205.3005)."}, "notes": ["The bands, and so the gap, were made self-consistent with spin–orbit coupling, with no atom moved.", "Coordinates of k are in the reciprocal axes of the conventional cell.", "The remaining notes are on the crystal's structure and ground state.", "Without spin–orbit coupling, a narrow gap in r²SCAN+rVV10 of a compound of Sb, Te, Hg or Tl can be too wide as well as too narrow."], "structure": {"cell": {"a": 11.694, "b": 11.849, "c": 7.205}, "sites": [["K", "8b", 0.25, 0.25, 0], ["Hg", "4a", 0, 0, 0.0083], ["Sn", "4a", 0, 0, 0.4905], ["Te", "8d", 0.1806, 0, 0.7409], ["Se", "8c", 0, 0.1694, 0.2712]], "relaxed_in": "r²SCAN+rVV10", "starting_structure": "a calculated one from the Open Quantum Materials Database"}, "values": {"r²SCAN_gap_without_the_coupling_eV": 1.2, "r²SCAN_gap_with_the_coupling_eV": 1.15, "valence_top_at": "near k = (0, 0.17, 0)", "conduction_bottom_at": "near k = (0.98, 0.99, 0)", "valence_spin_splitting_meV": 9, "valence_spin_splitting_coefficient_α_eV_Å": "under 0.05", "conduction_spin_splitting_meV": 4, "conduction_spin_splitting_coefficient_α_eV_Å": 0.24}, "ground_state": {"method": "r²SCAN+rVV10", "program": "dft", "energy_above_hull_meV_per_atom": 14, "magnetic_order": "none"}, "notes_on_the_results": {"notes": ["Without the coupling, neither edge is a threefold level that lies clear of the other bands, so no split-off energy is given.", "Spins at the valence edge: the band's two branches lie 8.6 meV apart. The edge lies 0.088 Å⁻¹ from Γ, where time reversal makes them meet, and 2.2 meV higher than the band there. Near Γ they have no splitting that is linear in k, or one with a coefficient under 0.05 eV Å. The fit gives about 0.049, which is too small to be resolved here.", "Spins at the conduction edge: the band's two branches lie 4.1 meV apart. The edge lies 0.009 Å⁻¹ from the zone-boundary point k = (1, 1, 0), where time reversal makes them meet, and under 1 meV lower than the band there. Near that point they part by 2αk, with a linear coefficient α of 0.24 eV Å along [1 0 0] and next to nothing across it. The spins keep mostly to one axis, along [0 1 0]. Their component along it makes up 99% of their squared length, with each direction of k weighted by its splitting squared. Rashba's pattern makes up 62% of the spins' squared length, with the same weights."]}, "run_times": {"this_property": ["r²SCAN single point, 2 runs (8 atoms): 17 s (32 k-points) and 23 s (192 k-points) on 4 vCPUs.", "r²SCAN single point with band energies, 4 runs (8 atoms, 32 k-points): from 9 s (bands at 20 k-points) to 38 s (bands at 47 k-points) on 4 vCPUs, summing to 72 s.", "r²SCAN+SOC single point with band energies (8 atoms, 32 k-points, with a search for the band edges over many further k-points): 42 s on 16 vCPUs (Intel Xeon).", "Together these used 19 vCPU-minutes."]}}